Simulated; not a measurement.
{"formula": "Ti2Cu2Zn", "space_group": "Cmmm", "property": "Bader charges", "method": {"name": "r²SCAN, with Bader's analysis of the density", "program": "our DFT code", "known_error": "In our tests on over 100 crystals, our DFT code's and VASP's mean charges of an element differed by 0.01 e in the median, and by about 0.3 e at most, in perchlorates, where our DFT code's match a calculation with all the electrons."}, "notes": ["A Bader charge is not an oxidation state: in a salt it's usually smaller, and in an alloy it also counts how the atoms share the space.", "Our own script averages the atoms' charges, and gives any maximum of the density on a bond between two like atoms of a non-metal or metalloid to those atoms.", "Electrons between the atoms, as in an electride, count as an atom's unless the density has a maximum there."], "values": {"mean_charges_e": {"Ti": 1.05, "Cu": -0.68, "Zn": -0.76}, "mean_basin_volumes_Å3": {"Ti": 11.5, "Cu": 14.5, "Zn": 17.2}}, "structure": {"cell": {"a": 4.199, "b": 12.736, "c": 2.586}, "sites": [["Ti", "4i", 0, 0.1152, 0], ["Cu", "4j", 0, 0.3008, 0.5], ["Zn", "2c", 0.5, 0, 0.5]], "relaxed_in": "r²SCAN", "starting_structure": "a calculated one from the Alexandria database"}, "ground_state": {"method": "r²SCAN", "program": "our DFT code", "energy_above_hull_meV_per_atom": 45, "magnetic_order": "none"}, "run_times": {"this_property": ["Our DFT code, r²SCAN single point with Bader charges (5 atoms, 1,296 k-points): 20 s on 4 vCPUs (AMD EPYC)."]}}